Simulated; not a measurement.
{"formula": "La4O4(PO4)Cl", "space_group": "Pmn2_1", "property": "band gap", "method": {"name": "HSE06, without phonons or spin–orbit coupling, but for the values that name the coupling", "program": "dft"}, "notes": ["Coordinates of k are in the reciprocal axes of the conventional cell."], "caution": "The crystal's structure or ground state is in some doubt; see the notes after the results.", "structure": {"cell": {"a": 13.369, "b": 5.973, "c": 5.772}, "sites": [["La", "4b", 0.1595, 0.0147, 0], ["La", "4b", 0.1644, 0.4922, 0.4875], ["P", "2a", 0, 0.5468, 0.9725], ["O", "2a", 0, 0.5738, 0.7065], ["O", "2a", 0, 0.7842, 0.0828], ["O", "4b", 0.0935, 0.4199, 0.0548], ["O", "4b", 0.2362, 0.7603, 0.7467], ["O", "4b", 0.2465, 0.7539, 0.2413], ["Cl", "2a", 0, 0.0921, 0.5422]], "relaxed_in": "r²SCAN", "starting_structure": "a guess, made by putting other elements into another crystal's structure, and relaxing or resizing it with learned potentials"}, "values": {"band_gap_eV": 6.05, "gap_type": "indirect", "valence_top_at": "zone-boundary point k = (0.5, 0.5, 0)", "conduction_bottom_at": "Γ", "least_direct_gap_eV": 6.12, "least_direct_gap_at": "Γ", "band_gap_with_spin_orbit_eV": 6.06}, "ground_state": {"method": "r²SCAN", "program": "dft", "energy_above_hull_meV_per_atom": 24, "band_gap_eV": 4.91, "magnetic_order": "none"}, "notes_on_the_results": {"notes": ["The gap with spin–orbit coupling is HSE06's, plus the 0.01 eV that the coupling adds to the gap in r²SCAN on this structure.", "The remaining notes are on the crystal's structure and ground state.", "The crystal's relaxation moved far from the starting structure.", "The crystal lies 24 meV per atom above another structure of this formula, in space group P2_1/c."], "on_the_method": {"known_error": "In our tests on 19 crystals other than halides to which it gave over 6 eV, HSE06 missed the measured gap, mostly an edge of absorption, by 0.65 eV on average, and was usually too narrow."}}, "run_times": {"this_property": ["HSE06 single point with band energies (28 atoms, 18 k-points, bands at 6 k-points): 38 s on 16 vCPUs (Intel Xeon).", "r²SCAN+SOC single point with band energies (28 atoms, 24 k-points, with a search for the band edges over many further k-points): 4.4 min on 16 vCPUs (Intel Xeon).", "Together these used 80 vCPU-minutes.", "Of these, the runs added for a study of the band edges with spin–orbit coupling (methods run: r²SCAN+SOC) used 70 vCPU-minutes.", "A calculation may also rest on runs that weren't added for it."]}}